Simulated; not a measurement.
{"material": "amorphous SiO₂/largely crystalline HfO₂ with an oxide layer of 50% Ga and 50% Zr", "family": "dipole layers between amorphous silica and largely crystalline hafnia", "design": {"dopant": "Zr", "codopant": "Ga", "share": 50}, "added_cations_1e14_per_cm2": {"Ga": 3.63, "Zr": 3.63}, "method": "Learned potentials made this structure. NEP89 quenched the two films, and PET-MAD relaxed them, and then, with every mass set to 25 u, melted the middle of the stack at 5000 K, held it at 3200 K for 4.5 ps, cooled it to 1400 K in 9 ps and then to 100 K, and relaxed it. r²SCAN at 500 eV (PAW, Γ point, dipole correction) then relaxed it for up to 12 steps, towards 0.12 eV/Å. Atoms tagged 0 stayed where the potentials put them, and those tagged 2 moved as one body. The undoped stacks' and crystalline oxides' values were calculated beforehand in the DFT code, with the same PAW files. A threshold shift is the vacuum step of a blank, which is the same stack with a layer of HfO₂, less this stack's.", "check_against_measurements": "This method missed its check: for six elements, differences between mean shifts were 0.32 V off, where 0.25 was allowed and predicting no change gives 0.44. That supports a large change's direction, and not its size. The other quantities are unchecked. No measured shift was compared for Ga. No measured shift was compared for Zr.", "limits": "There is no silicon channel, gate metal or fixed charge, and the layer was put at the interface by hand. The potentials have no explicit long-range electrostatics. PET-MAD's energies favour large dipoles more than r²SCAN's do, so it probably exaggerates differences between layers. The slab's free faces can set its gap. The melt's height is fixed by an assumed volume for each oxide, which the added thickness mostly repeats.", "note": "This is one small glass. Its step scatters from glass to glass by 0.6 to 1.2 V, depending on the layer, so only the mean of many is a prediction. A state's shares are as the DFT code divides it among the atoms, and another division would give other shares.", "zero_of_the_shifts": "The blank only adds HfO₂ to HfO₂, which should shift nothing, yet its vacuum step lies 0.26 ± 0.05 V from that of the stack with no layer, for an unknown cause. So the zero of these shifts is unsure by about that much, and those from the blank were mostly more negative than the measured ones.", "threshold_shift_of_all_cells_V": {"mean": 0.006, "standard_error": 0.062, "cells": 125, "mean_from_the_stack_with_no_layer": 0.278}, "r2SCAN": {"vacuum_step_hafnia_less_silica_eV": -1.949, "slab_gap_eV": 3.969, "highest_filled_state_shares": {"O": 0.96, "Si": 0.02, "Hf": 0.0, "Ga": 0.0, "Zr": 0.01}, "lowest_empty_state_shares": {"O": 0.39, "Si": 0.0, "Hf": 0.31, "Ga": 0.03, "Zr": 0.27}, "threshold_shift_V": 0.331, "largest_force_left_eV_per_angstrom": 0.184, "dopants": {"Ga": {"effective_coordination_number": 3.99, "oxygen_bond_angstrom": 1.851, "share_of_its_oxygens_on_Si": 0.33, "share_of_its_oxygens_on_Hf": 0.67}, "Zr": {"effective_coordination_number": 5.27, "oxygen_bond_angstrom": 2.075, "share_of_its_oxygens_on_Si": 0.42, "share_of_its_oxygens_on_Hf": 0.63}}, "Si_O_Si_bridges": 40, "oxygens_on_one_Si": 16, "O_O_bonds": 0}, "structure_from_the_learned_potentials": {"cell_angstrom": [10.5, 10.5, 29.0], "elements": "O O O O O O Si Si O Si Si O Si Si O O O Si O O O O O Si O Si O O O O O O Si O O Si Si Si O Si O O O O Si O O O Si O O Si Si Si O Si O O O Si O Si O O O Si O O O Si O O O Hf O Hf O O Hf O O O O O Hf Hf O O O O O O Hf O Hf O O O O Hf O O O O O O Hf Hf Hf Hf O O Hf O O O Hf Hf O O O Hf O O O Hf Hf Hf O Hf O O O Hf Hf O O Hf O O O O O Hf O O O O O O O Ga O O O Ga O Ga Ga O Zr O Zr Zr Zr O", "tags": "0100101101011100000011111000011001011101100101010000111000100011111111112112211222121222121121121111222111121211222221222121222221211211121121111111111111111111111111", "positions_angstrom": [[6.141, 8.973, 7.422], [0.064, 2.809, 11.436], [9.391, 1.949, 9.182], [10.166, 5.298, 6.376], [0.826, 7.729, 10.012], [6.963, 2.756, 8.534], [8.331, 3.196, 9.288], [0.192, 8.502, 14.116], [1.742, 6.793, 5.604], [4.225, 8.799, 10.66], [8.683, 5.002, 6.982], [8.954, 0.663, 11.262], [9.099, 2.227, 11.75], [3.773, 5.631, 14.463], [5.403, 3.307, 6.577], [3.148, 7.397, 7.781], [1.824, 9.548, 8.105], [3.17, 6.574, 6.376], [3.683, 3.306, 8.554], [4.172, 9.455, 9.171], [5.465, 9.528, 11.43], [7.076, 1.087, 16.145], [8.956, 7.445, 11.199], [3.532, 3.572, 10.231], [4.489, 7.214, 10.358], [0.199, 6.823, 6.126], [8.494, 9.266, 6.698], [4.538, 7.1, 5.648], [6.724, 8.22, 5.127], [3.203, 2.391, 14.203], [0.538, 1.646, 15.339], [7.877, 6.436, 6.761], [0.592, 8.653, 8.692], [2.055, 4.162, 10.5], [10.077, 9.801, 9.175], [9.04, 0.42, 9.644], [0.035, 7.147, 11.295], [5.93, 9.108, 12.926], [7.638, 0.006, 8.936], [7.639, 6.735, 11.821], [4.693, 8.631, 13.848], [3.407, 5.007, 6.628], [8.854, 4.558, 8.555], [0.164, 5.555, 11.415], [5.357, 8.448, 6.065], [7.892, 5.473, 12.8], [4.016, 9.436, 6.407], [3.715, 2.507, 11.488], [8.147, 7.855, 5.916], [7.968, 3.675, 6.297], [6.979, 1.038, 6.589], [7.304, 10.127, 7.41], [4.083, 3.035, 13.016], [5.338, 5.904, 9.988], [6.59, 10.326, 13.79], [4.506, 4.257, 7.543], [0.11, 7.644, 7.528], [5.345, 5.358, 8.457], [6.916, 7.848, 12.727], [3.329, 9.028, 7.855], [9.567, 7.525, 5.148], [6.842, 2.643, 6.924], [8.057, 3.224, 10.897], [8.671, 2.465, 13.277], [2.933, 8.909, 11.627], [6.164, 10.469, 15.356], [4.687, 4.616, 10.69], [1.539, 9.452, 14.469], [6.826, 6.189, 10.523], [0.933, 4.157, 11.684], [0.556, 7.887, 12.671], [9.266, 9.194, 14.33], [10.353, 3.503, 23.871], [3.476, 9.062, 18.325], [8.641, 3.857, 18.01], [10.351, 10.193, 22.346], [5.102, 9.075, 22.059], [6.996, 7.627, 20.321], [3.402, 4.134, 18.193], [5.101, 6.353, 21.86], [5.102, 3.823, 22.05], [6.85, 3.504, 23.869], [2.55, 2.658, 16.965], [8.601, 9.078, 22.053], [5.133, 1.351, 19.76], [6.851, 4.942, 22.34], [10.354, 6.309, 23.811], [10.349, 1.06, 23.823], [0.042, 2.31, 19.554], [1.601, 9.073, 22.054], [7.571, 3.986, 15.663], [1.576, 7.998, 18.174], [1.601, 7.601, 23.443], [3.333, 10.417, 20.194], [1.798, 6.637, 16.368], [8.602, 3.828, 22.057], [10.257, 9.654, 16.796], [9.912, 4.889, 20.196], [5.256, 5.949, 14.994], [5.338, 6.454, 19.715], [5.109, 1.102, 21.862], [8.602, 6.356, 21.857], [3.348, 8.749, 23.873], [6.529, 10.435, 20.255], [3.467, 7.661, 19.84], [10.341, 7.469, 20.078], [7.032, 2.733, 17.198], [1.602, 2.354, 23.448], [8.522, 6.416, 19.671], [5.101, 7.602, 23.446], [5.079, 2.965, 17.35], [7.111, 6.324, 18.062], [10.354, 4.94, 22.34], [3.352, 6.306, 23.815], [1.606, 6.35, 21.857], [10.35, 8.75, 23.87], [3.351, 10.187, 22.345], [8.672, 8.498, 16.129], [6.851, 6.31, 23.814], [6.852, 8.751, 23.872], [8.603, 1.108, 21.862], [1.694, 1.207, 19.681], [1.603, 3.821, 22.053], [8.363, 9.145, 18.235], [3.353, 3.501, 23.87], [3.352, 4.939, 22.34], [8.601, 7.606, 23.442], [5.103, 2.356, 23.444], [3.354, 1.059, 23.814], [10.343, 8.972, 18.727], [1.598, 1.101, 21.865], [5.404, 8.247, 18.395], [4.706, 0.345, 18.097], [6.852, 10.193, 22.347], [8.848, 3.15, 19.915], [0.235, 10.271, 20.129], [9.592, 6.923, 17.704], [8.602, 2.355, 23.449], [3.37, 2.508, 19.553], [2.018, 0.119, 17.777], [6.856, 1.061, 23.822], [3.398, 5.135, 20.158], [6.968, 5.01, 20.261], [1.777, 6.582, 19.773], [1.277, 4.092, 13.249], [2.968, 4.964, 15.769], [1.81, 5.425, 18.101], [4.596, 0.345, 15.495], [6.977, 2.296, 19.24], [3.884, 4.68, 13.184], [0.306, 4.839, 15.916], [2.951, 8.562, 13.413], [4.742, 5.611, 17.942], [3.56, 7.775, 16.686], [0.174, 7.413, 15.35], [3.98, 1.516, 16.709], [5.666, 2.842, 13.302], [6.855, 9.069, 19.186], [1.078, 0.131, 16.058], [6.629, 9.017, 16.055], [7.305, 3.816, 13.653], [2.698, 6.869, 14.277], [9.013, 5.344, 16.566], [1.536, 3.288, 15.061], [5.806, 7.01, 16.591], [7.839, 6.739, 15.63]]}, "structure_after_r2SCAN": {"cell_angstrom": [10.5, 10.5, 29.0], "elements": "O O O O O O Si Si O Si Si O Si Si O O O Si O O O O O Si O Si O O O O O O Si O O Si Si Si O Si O O O O Si O O O Si O O Si Si Si O Si O O O Si O Si O O O Si O O O Si O O O Hf O Hf O O Hf O O O O O Hf Hf O O O O O O Hf O Hf O O O O Hf O O O O O O Hf Hf Hf Hf O O Hf O O O Hf Hf O O O Hf O O O Hf Hf Hf O Hf O O O Hf Hf O O Hf O O O O O Hf O O O O O O O Ga O O O Ga O Ga Ga O Zr O Zr Zr Zr O", "tags": "0100101101011100000011111000011001011101100101010000111000100011111111112112211222121222121121121111222111121211222221222121222221211211121121111111111111111111111111", "positions_angstrom": [[6.141, 8.973, 7.422], [0.08, 2.718, 11.448], [9.391, 1.949, 9.182], [10.166, 5.298, 6.376], [0.969, 7.707, 9.956], [6.963, 2.756, 8.534], [8.333, 3.193, 9.287], [0.498, 8.279, 14.028], [1.742, 6.793, 5.604], [4.339, 8.769, 10.628], [8.683, 5.002, 6.982], [8.919, 0.648, 11.259], [9.094, 2.202, 11.762], [4.035, 5.341, 14.324], [5.403, 3.307, 6.577], [3.148, 7.397, 7.781], [1.824, 9.548, 8.105], [3.17, 6.574, 6.376], [3.683, 3.306, 8.554], [4.172, 9.455, 9.171], [5.642, 9.447, 11.341], [7.445, 0.766, 16.053], [9.142, 7.272, 11.021], [3.663, 3.455, 10.216], [4.575, 7.18, 10.345], [0.199, 6.823, 6.126], [8.494, 9.266, 6.698], [4.538, 7.1, 5.648], [6.724, 8.22, 5.127], [3.308, 2.056, 13.966], [0.798, 1.362, 15.311], [7.877, 6.436, 6.761], [0.592, 8.653, 8.692], [2.181, 3.915, 10.592], [10.077, 9.801, 9.175], [9.037, 0.419, 9.645], [0.214, 7.004, 11.193], [6.181, 8.991, 12.799], [7.638, 0.006, 8.936], [7.831, 6.618, 11.698], [5.011, 8.391, 13.742], [3.407, 5.007, 6.628], [8.854, 4.558, 8.555], [0.352, 5.423, 11.328], [5.357, 8.448, 6.065], [8.063, 5.389, 12.718], [4.016, 9.436, 6.407], [4.013, 2.289, 11.323], [8.147, 7.855, 5.916], [7.968, 3.675, 6.297], [6.979, 1.038, 6.589], [7.304, 10.127, 7.41], [4.274, 2.742, 12.884], [5.399, 5.858, 9.985], [6.846, 10.182, 13.681], [4.506, 4.257, 7.543], [0.11, 7.644, 7.528], [5.345, 5.358, 8.457], [7.225, 7.799, 12.588], [3.329, 9.028, 7.855], [9.567, 7.525, 5.148], [6.842, 2.643, 6.924], [8.075, 3.213, 10.897], [8.698, 2.474, 13.294], [3.1, 8.875, 11.655], [6.454, 10.219, 15.256], [4.754, 4.567, 10.679], [1.862, 9.181, 14.414], [6.908, 6.105, 10.473], [1.023, 4.004, 11.71], [0.764, 7.685, 12.576], [9.616, 9.06, 14.246], [10.778, 3.02, 23.72], [3.912, 8.614, 18.172], [9.04, 3.467, 17.868], [10.776, 9.71, 22.195], [5.526, 8.592, 21.907], [7.43, 7.171, 20.158], [3.782, 3.738, 18.093], [5.526, 5.87, 21.708], [5.527, 3.341, 21.898], [7.274, 3.021, 23.717], [2.885, 2.374, 16.847], [9.026, 8.596, 21.902], [5.582, 0.92, 19.615], [7.276, 4.459, 22.188], [10.779, 5.826, 23.66], [10.774, 0.577, 23.672], [0.467, 1.848, 19.393], [2.025, 8.591, 21.903], [7.714, 3.801, 15.647], [1.964, 7.664, 18.054], [2.025, 7.118, 23.292], [3.728, 9.946, 20.045], [2.06, 6.279, 16.247], [9.027, 3.346, 21.906], [10.654, 9.337, 16.737], [10.34, 4.419, 20.064], [5.588, 5.56, 14.759], [5.765, 5.986, 19.557], [5.534, 0.62, 21.711], [9.026, 5.873, 21.705], [3.773, 8.266, 23.722], [6.944, 9.978, 20.124], [3.904, 7.212, 19.688], [10.746, 7.03, 19.991], [7.363, 2.4, 17.093], [2.026, 1.872, 23.296], [8.953, 5.931, 19.547], [5.526, 7.12, 23.294], [5.417, 2.472, 17.395], [7.529, 5.871, 17.891], [10.778, 4.457, 22.188], [3.777, 5.824, 23.664], [2.031, 5.868, 21.706], [10.774, 8.268, 23.719], [3.776, 9.705, 22.194], [8.969, 8.308, 15.97], [7.275, 5.827, 23.663], [7.276, 8.269, 23.72], [9.027, 0.625, 21.711], [2.125, 0.762, 19.571], [2.028, 3.338, 21.902], [8.71, 8.784, 18.057], [3.777, 3.018, 23.719], [3.777, 4.456, 22.189], [9.025, 7.123, 23.29], [5.528, 1.873, 23.293], [3.779, 0.576, 23.663], [10.668, 8.511, 18.602], [2.022, 0.618, 21.714], [5.823, 7.77, 18.244], [5.19, -0.155, 18.004], [7.276, 9.711, 22.196], [9.278, 2.691, 19.737], [0.682, 9.8, 19.962], [9.996, 6.517, 17.65], [9.027, 1.872, 23.297], [3.765, 2.044, 19.437], [2.612, -0.176, 17.498], [7.281, 0.578, 23.671], [3.815, 4.689, 20.023], [7.376, 4.546, 20.107], [2.184, 6.2, 19.646], [1.35, 3.946, 13.275], [3.274, 4.666, 15.63], [2.224, 5.08, 17.988], [4.902, 0.123, 15.408], [7.417, 1.85, 19.115], [4.011, 4.378, 13.061], [0.645, 4.601, 15.889], [3.263, 8.347, 13.374], [5.159, 5.172, 17.776], [3.976, 7.344, 16.56], [0.444, 7.158, 15.233], [4.187, 1.033, 16.784], [5.831, 2.611, 13.297], [7.239, 8.623, 19.039], [1.431, -0.159, 15.947], [6.915, 8.734, 15.892], [7.318, 3.824, 13.64], [3.003, 6.616, 14.171], [9.291, 5.044, 16.456], [1.813, 2.984, 14.976], [6.176, 6.619, 16.431], [8.168, 6.514, 15.523]]}, "run_times": ["melt and quench of 2 cells with the learned potential PET-MAD, 64 runs (166 atoms): 2,154 to 4,766 s each on 4 vCPUs (AMD EPYC, Intel Xeon).", "r²SCAN relaxation, 128 runs (166 atoms): 99 to 749 s each on 16 vCPUs (AMD EPYC, Intel Xeon).", "HSE06 single point, 4 runs (166 atoms): 464 to 892 s each on 16 vCPUs (AMD EPYC, Intel Xeon)."]}